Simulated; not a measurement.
{"formula": "BaMgPdSn2", "space_group": "I-4m2", "property": "plasma frequency and Fermi velocity", "method": {"name": "r²SCAN", "program": "The DFT code and BoltzTraP2 26.3.1", "known_error": "In our tests on 28 metals, its plasma frequencies missed the measured ones by 13% in the median and were mostly too high, most of all in the magnets Fe and FeSn, at 1.7 and 2.6 times the measured."}, "notes": ["BoltzTraP2 interpolated the bands from 153 irreducible k-points. The sums over the Fermi surface are at 300 K, without spin–orbit coupling. The plasma frequency is Drude's, unscreened. All electrons are taken to have one mean free path λ, which isn't calculated. Correlations that make electrons heavier are left out."], "values": {"plasma_frequency_eV": 4.4, "rms_fermi_velocity_1e5_m_per_s": 7.21, "resistivity_times_mean_free_path_1e-16_ohm_m2": 18.8, "lowest_plasma_frequency_eV": 4.23, "highest_plasma_frequency_eV": 4.7, "resistivity_times_mean_free_path_along_best_axis_1e-16_ohm_m2": 17.1, "resistivity_times_mean_free_path_along_worst_axis_1e-16_ohm_m2": 19.7}, "structure": {"cell": {"a": 4.725, "c": 11.927}, "sites": [["Ba", "2a", 0, 0, 0], ["Mg", "2c", 0, 0.5, 0.25], ["Pd", "2d", 0, 0.5, 0.75], ["Sn", "4e", 0, 0, 0.3767]], "relaxed_in": "r²SCAN", "starting_structure": "a calculated one from the Alexandria database"}, "ground_state": {"method": "r²SCAN", "program": "dft", "energy_above_hull_meV_per_atom": 82, "magnetic_order": "none"}, "notes_on_the_results": {"notes": ["The plasma frequency is 4.23 eV in the ab plane and 4.70 along c, with a root mean square of 4.40. On their own k-mesh, these sums have 0.38 states per eV and atom at the Fermi level.", "The resistivity times λ is 19.7 × 10⁻¹⁶ Ω m² in the ab plane and 17.1 along c, with a harmonic mean of 18.8."]}, "run_times": {"this_property": ["r²SCAN single point with band energies, 2 runs (5 atoms, 400 k-points): 18 s (bands at 153 k-points) and 21 s (bands at 65 k-points) on 4 vCPUs.", "r²SCAN single point with band energies (5 atoms, 400 k-points, bands at 320 k-points): 15 s on 16 vCPUs (Intel Xeon).", "BoltzTraP2, band interpolation and Boltzmann transport, 2 runs (5 atoms, 3 bands): 9 s (153 irreducible k-points) and 10 s (65 irreducible k-points) on 4 vCPUs (AMD EPYC).", "Together these used 7.9 vCPU-minutes."]}}